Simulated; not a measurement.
{"formula": "RbBa2P5O15", "space_group": "Pc", "property": "relaxed structure and ground state", "method": {"name": "r²SCAN", "program": "VASP 6.6.1", "in_general": "The crystal is relaxed with density functional theory in VASP, a plane-wave PAW code, using r²SCAN, a meta-GGA functional, with spin. DFT starts from a learned potential's guess (PET-MAD or PET-OMat) where that lies near the starting structure, and from the starting structure too where the guess goes far. A few collinear magnetic orders are tried wherever a moment survives, and the relaxation keeps the starting symmetry unless such an order lowers it. All this is at 0 K, for perfectly ordered crystals, without zero-point energy, spin–orbit coupling, a Hubbard U or long-range dispersion forces. VASP gives the energies, forces and stresses, and our own optimiser moves the atoms and the cell, with the stress corrected for the finite cutoff."}, "values": {"volume_Å3_per_atom": 15.15, "density_g_per_cm3": 3.6, "formation_energy_eV_per_atom": -2.674, "cohesive_energy_eV_per_atom": 5.45, "band_gap_eV": 5.99, "least_direct_gap_eV": 6.02, "magnetic_order": "none"}, "structure": {"cell": {"a": 8.716, "b": 7.329, "c": 13.938, "beta": 128.49}, "sites": [["Rb", "2a", 0.0002, 0.1413, 0.0003], ["Ba", "2a", 0.1835, 0.3402, 0.3789], ["Ba", "2a", 0.5923, 0.371, 0.2903], ["P", "2a", 0.0921, 0.3929, 0.6082], ["P", "2a", 0.3927, 0.1583, 0.9851], ["P", "2a", 0.4161, 0.1519, 0.7839], ["P", "2a", 0.7606, 0.3454, 0.6196], ["P", "2a", 0.8056, 0.0498, 0.1862], ["O", "2a", 0.1982, 0.4552, 0.1984], ["O", "2a", 0.2354, 0.2239, 0.6464], ["O", "2a", 0.2958, 0.0127, 0.4791], ["O", "2a", 0.3288, 0.2118, 0.8534], ["O", "2a", 0.3614, 0.3243, 0.0338], ["O", "2a", 0.4242, 0.0492, 0.2777], ["O", "2a", 0.5782, 0.3599, 0.4901], ["O", "2a", 0.5895, 0.2672, 0.8292], ["O", "2a", 0.6211, 0.1236, 0.0553], ["O", "2a", 0.7586, 0.163, 0.6811], ["O", "2a", 0.8106, 0.1245, 0.2877], ["O", "2a", 0.8178, 0.4953, 0.708], ["O", "2a", 0.9365, 0.2978, 0.6159], ["O", "2a", 0.9789, 0.083, 0.1921], ["O", "2a", 0.9951, 0.4341, 0.477]], "relaxed_in": "r²SCAN", "starting_structure": "a measured one from the Crystallography Open Database", "before_relaxation": {"space_group": "Pc", "cell": {"a": 8.681, "b": 7.312, "c": 13.837, "beta": 128.5}, "sites": [["Rb", "2a", 0, 0.1419, 0], ["Ba", "2a", 0.1846, 0.3415, 0.3802], ["Ba", "2a", 0.5922, 0.3731, 0.2901], ["P", "2a", 0.092, 0.395, 0.6084], ["P", "2a", 0.3895, 0.158, 0.984], ["P", "2a", 0.4145, 0.1497, 0.7819], ["P", "2a", 0.761, 0.3446, 0.6209], ["P", "2a", 0.8058, 0.0506, 0.1867], ["O", "2a", 0.1997, 0.4541, 0.1991], ["O", "2a", 0.2359, 0.2261, 0.6442], ["O", "2a", 0.291, 0.0118, 0.4781], ["O", "2a", 0.3274, 0.2117, 0.851], ["O", "2a", 0.3575, 0.3255, 0.0327], ["O", "2a", 0.4195, 0.0506, 0.2748], ["O", "2a", 0.5796, 0.3578, 0.4915], ["O", "2a", 0.5911, 0.2612, 0.8286], ["O", "2a", 0.6195, 0.1222, 0.0555], ["O", "2a", 0.7635, 0.1626, 0.6838], ["O", "2a", 0.8168, 0.1234, 0.2912], ["O", "2a", 0.8184, 0.4955, 0.7093], ["O", "2a", 0.9381, 0.2991, 0.6175], ["O", "2a", 0.9764, 0.0848, 0.1891], ["O", "2a", 0.9928, 0.4389, 0.4768]]}}, "measured": ["Measured at 173 K: a = 8.681 Å, b = 7.312 Å, c = 13.837 Å and β = 128.50° (Zhao et al., Journal of the American Chemical Society, 2014; COD 4121993). The relaxed volume is 1.4% larger. In the measured cell, the relaxed fractional coordinates put every atom within 0.05 Å of its measured place."], "notes_on_the_results": {"notes": ["Relaxed RbBa₂P₅O₁₅: space group Pc, 46 atoms in the primitive cell, 15.15 Å³ per atom, 3.60 g/cm³", "Neighbours: Rb has 10 O at 2.82 to 3.55 Å [2 more O at 3.79 to 3.83 Å]. Ba1 and Ba2 have 8 O at 2.64 to 3.09 Å [more O from 3.57 Å]. P1, P2, P3, P4 and P5 have 4 O at 1.48 to 1.63 Å. O1, O5 and O15 have 1 P at 1.49 to 1.50 Å, 2 Ba at 2.73 to 2.99 Å and 1 Rb at 3.13 to 3.18 Å. O2 and O10 have 2 P at 1.59 to 1.63 Å (129 to 139° apart) and 1 Rb at 3.21 to 3.55 Å. O3, O8 and O14 have 1 P at 1.48 to 1.49 Å, 1 Ba at 2.64 to 2.78 Å and 1 Rb at 2.82 to 2.99 Å. O4, O9 and O13 have 2 P at 1.59 to 1.62 Å (131 to 141° apart). O6 has 1 P at 1.48 Å, 1 Ba at 2.72 Å and 1 Rb at 3.36 Å. O7 and O12 have 1 P at 1.49 Å and 2 Ba at 2.76 to 2.99 Å. O11 has 1 P at 1.49 Å, 2 Ba at 2.64 and 3.09 Å and 1 Rb at 3.04 Å. The shortest Ba–P distance is 3.40 Å and Rb–P 3.56 Å.", "Formation energy: −2.674 eV per atom, from bcc Rb (space group Im-3m), bcc Ba (space group Im-3m), black P (space group Cmce; measured enthalpies usually start from red P or else from white P, which lies higher) and O₂ molecules.", "Magnetism: no moments survive from a start with parallel spins.", "Band gap (r²SCAN): 5.99 eV, indirect, from the zone-boundary point k = (0.5, 0.5, 0) to Γ. The least direct gap is 6.02 eV, at Γ. Here k is in the reciprocal axes of the conventional cell."]}, "run_times": {"this_calculation": ["The learned potential PET-MAD, first guess at the structure, which DFT may not use (46 atoms): 21 s on 4 vCPUs (AMD EPYC).", "VASP, r²SCAN single point, 2 runs (46 atoms): 13 min (36 k-points) and 16 min (8 k-points, spin-polarised, light settings) on 16 vCPUs (AMD EPYC).", "The learned potential PET-OMat, finite-difference Hessian to precondition DFT's relaxation (46 atoms): 24 s on 4 vCPUs (AMD EPYC).", "VASP, r²SCAN relaxation (46 atoms, 8 k-points, 3 steps): 20 min on 16 vCPUs (AMD EPYC).", "VASP, r²SCAN single point with band energies (46 atoms, 18 k-points, bands at 81 k-points): 92 min on 16 vCPUs (AMD EPYC).", "Together these used 37 vCPU-hours."]}}